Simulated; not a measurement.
{"formula": "Mn5Nb(PO4)6", "space_group": "P1", "property": "electric field gradients and quadrupole couplings", "method": {"name": "r²SCAN+U (U = 1.7 eV on Mn)", "program": "dft", "known_error": "In our tests on 74 crystals, none a known magnet or with a U, 83 quadrupole couplings lay typically 10% from the measured ones, but small ones can be far off, and in four salts with nearly degenerate d orbitals Fe's Mössbauer splittings were mostly 1.6 to 3 times too large."}, "notes": ["The gradients are for atoms at rest. Vzz is the tensor's principal value of largest size. A coupling is the size of eQVzz/h, for the isotope's tabulated quadrupole moment Q (Stone, IAEA, INDC(NDS)-0833, 2021). A site's number counts its element's sites in the structure's order.", "The gradients are those of the magnetic state, whose order, uneven filling of the orbitals or slight distortion can give a site a gradient or an asymmetry that the structure's symmetry forbids. Where it makes a site's atoms differ, the largest is given. An NQR line leaves out the hyperfine field of that order, which would split it.", "The remaining notes are on the crystal's structure and ground state.", "In our tests on oxides of divalent Mn or Ni, the gap in r²SCAN with a U was mostly too narrow, by up to 1.8 eV.", "r²SCAN+U can choose the wrong magnetic order, or give one to a crystal that really has none.", "With a U, an order of the d orbitals can distort a crystal far more than it really does."], "caution": "Some of these results are doubtful; see the notes after them.", "structure": {"cell": {"a": 8.453, "b": 8.545, "c": 8.58, "alpha": 117.52, "beta": 91.6, "gamma": 119.46}, "sites": [["Mn", "1a", 0, 0, 0], ["Mn", "1a", 0.1382, 0.7036, 0.8491], ["Mn", "1a", 0.2779, 0.4133, 0.7066], ["Mn", "1a", 0.618, 0.6723, 0.3229], ["Mn", "1a", 0.7918, 0.423, 0.2099], ["Nb", "1a", 0.4974, 0.999, 0.4964], ["P", "1a", 0.0795, 0.9101, 0.3043], ["P", "1a", 0.184, 0.4985, 0.3977], ["P", "1a", 0.3864, 0.2041, 0.8959], ["P", "1a", 0.6046, 0.9294, 0.1043], ["P", "1a", 0.6764, 0.5081, 0.6062], ["P", "1a", 0.8978, 0.214, 0.8158], ["O", "1a", 0.0309, 0.5351, 0.3647], ["O", "1a", 0.0643, 0.3872, 0.7954], ["O", "1a", 0.081, 0.8908, 0.116], ["O", "1a", 0.1102, 0.1118, 0.4584], ["O", "1a", 0.1618, 0.3022, 0.2422], ["O", "1a", 0.198, 0.523, 0.5889], ["O", "1a", 0.2213, 0.0207, 0.9039], ["O", "1a", 0.2478, 0.8929, 0.3534], ["O", "1a", 0.3313, 0.3316, 0.8621], ["O", "1a", 0.3851, 0.6942, 0.4291], ["O", "1a", 0.4099, 0.7685, 0.9511], ["O", "1a", 0.4475, 0.0919, 0.7328], ["O", "1a", 0.5215, 0.5269, 0.6784], ["O", "1a", 0.5508, 0.3667, 0.0837], ["O", "1a", 0.5769, 0.8868, 0.2676], ["O", "1a", 0.6142, 0.271, 0.5305], ["O", "1a", 0.6613, 0.1566, 0.1849], ["O", "1a", 0.6848, 0.5404, 0.4461], ["O", "1a", 0.7346, 0.052, 0.6209], ["O", "1a", 0.7605, 0.8973, 0.0497], ["O", "1a", 0.8353, 0.3287, 0.9621], ["O", "1a", 0.8709, 0.653, 0.7565], ["O", "1a", 0.8873, 0.7158, 0.2746], ["O", "1a", 0.9447, 0.0765, 0.8436]], "relaxed_in": "r²SCAN+U (U = 1.7 eV on Mn)", "starting_structure": "a calculated one from the Materials Project"}, "values": {"sites": {"Mn1": {"Vzz_1e21_V_per_m2": -6.68, "asymmetry": 0.52, "isotope": "55Mn", "quadrupole_coupling_size_MHz": 53.3, "highest_NQR_line_MHz": 15.3}, "Mn2": {"Vzz_1e21_V_per_m2": -5.4, "asymmetry": 0.85, "isotope": "55Mn", "quadrupole_coupling_size_MHz": 43.1, "highest_NQR_line_MHz": 11.7}, "Mn3": {"Vzz_1e21_V_per_m2": -5.03, "asymmetry": 0.14, "isotope": "55Mn", "quadrupole_coupling_size_MHz": 40.1, "highest_NQR_line_MHz": 12.0}, "Mn4": {"Vzz_1e21_V_per_m2": 5.16, "asymmetry": 0.78, "isotope": "55Mn", "quadrupole_coupling_size_MHz": 41.2, "highest_NQR_line_MHz": 11.3}, "Mn5": {"Vzz_1e21_V_per_m2": -8.61, "asymmetry": 0.15, "isotope": "55Mn", "quadrupole_coupling_size_MHz": 68.7, "highest_NQR_line_MHz": 20.5}, "Nb": {"Vzz_1e21_V_per_m2": 5.43, "asymmetry": 0.41, "Vzz_axis": "towards a neighbouring O", "isotope": "93Nb", "quadrupole_coupling_size_MHz": 42.0, "highest_NQR_line_MHz": 6.9}, "P1": {"Vzz_1e21_V_per_m2": -3.41, "asymmetry": 0.84}, "P2": {"Vzz_1e21_V_per_m2": 3.13, "asymmetry": 0.97}, "P3": {"Vzz_1e21_V_per_m2": 2.61, "asymmetry": 0.54}, "P4": {"Vzz_1e21_V_per_m2": 3.29, "asymmetry": 0.76}, "P5": {"Vzz_1e21_V_per_m2": 4.74, "asymmetry": 0.28}, "P6": {"Vzz_1e21_V_per_m2": 2.67, "asymmetry": 0.84}, "O1": {"Vzz_1e21_V_per_m2": 10.9, "asymmetry": 0.27, "isotope": "17O", "quadrupole_coupling_size_MHz": 6.74, "highest_NQR_line_MHz": 1.99}, "O2": {"Vzz_1e21_V_per_m2": 9.7, "asymmetry": 0.83, "isotope": "17O", "quadrupole_coupling_size_MHz": 6.0, "highest_NQR_line_MHz": 1.63}, "O3": {"Vzz_1e21_V_per_m2": 9.63, "asymmetry": 0.92, "isotope": "17O", "quadrupole_coupling_size_MHz": 5.96, "highest_NQR_line_MHz": 1.6}, "O4": {"Vzz_1e21_V_per_m2": 9.36, "asymmetry": 0.22, "isotope": "17O", "quadrupole_coupling_size_MHz": 5.79, "highest_NQR_line_MHz": 1.72}, "O5": {"Vzz_1e21_V_per_m2": 9.48, "asymmetry": 0.14, "isotope": "17O", "quadrupole_coupling_size_MHz": 5.87, "highest_NQR_line_MHz": 1.75}, "O6": {"Vzz_1e21_V_per_m2": 9.75, "asymmetry": 0.79, "isotope": "17O", "quadrupole_coupling_size_MHz": 6.04, "highest_NQR_line_MHz": 1.65}, "O7": {"Vzz_1e21_V_per_m2": 9.51, "asymmetry": 0.86, "isotope": "17O", "quadrupole_coupling_size_MHz": 5.89, "highest_NQR_line_MHz": 1.59}, "O8": {"Vzz_1e21_V_per_m2": 9.15, "asymmetry": 0.2, "isotope": "17O", "quadrupole_coupling_size_MHz": 5.66, "highest_NQR_line_MHz": 1.69}, "O9": {"Vzz_1e21_V_per_m2": 10.9, "asymmetry": 0.31, "isotope": "17O", "quadrupole_coupling_size_MHz": 6.76, "highest_NQR_line_MHz": 1.99}, "O10": {"Vzz_1e21_V_per_m2": 9.1, "asymmetry": 0.51, "isotope": "17O", "quadrupole_coupling_size_MHz": 5.63, "highest_NQR_line_MHz": 1.62}, "O11": {"Vzz_1e21_V_per_m2": 9.52, "asymmetry": 0.36, "isotope": "17O", "quadrupole_coupling_size_MHz": 5.89, "highest_NQR_line_MHz": 1.73}, "O12": {"Vzz_1e21_V_per_m2": 9.8, "asymmetry": 0.05, "isotope": "17O", "quadrupole_coupling_size_MHz": 6.07, "highest_NQR_line_MHz": 1.82}, "O13": {"Vzz_1e21_V_per_m2": 11.2, "asymmetry": 0.29, "isotope": "17O", "quadrupole_coupling_size_MHz": 6.95, "highest_NQR_line_MHz": 2.05}, "O14": {"Vzz_1e21_V_per_m2": 9.97, "asymmetry": 0.82, "isotope": "17O", "quadrupole_coupling_size_MHz": 6.17, "highest_NQR_line_MHz": 1.68}, "O15": {"Vzz_1e21_V_per_m2": 9.32, "asymmetry": 0.61, "isotope": "17O", "quadrupole_coupling_size_MHz": 5.77, "highest_NQR_line_MHz": 1.63}, "O16": {"Vzz_1e21_V_per_m2": 8.62, "asymmetry": 0.06, "isotope": "17O", "quadrupole_coupling_size_MHz": 5.33, "highest_NQR_line_MHz": 1.6}, "O17": {"Vzz_1e21_V_per_m2": 11.4, "asymmetry": 0.21, "isotope": "17O", "quadrupole_coupling_size_MHz": 7.07, "highest_NQR_line_MHz": 2.1}, "O18": {"Vzz_1e21_V_per_m2": 9.41, "asymmetry": 0.52, "isotope": "17O", "quadrupole_coupling_size_MHz": 5.82, "highest_NQR_line_MHz": 1.67}, "O19": {"Vzz_1e21_V_per_m2": 9.1, "asymmetry": 0.28, "isotope": "17O", "quadrupole_coupling_size_MHz": 5.63, "highest_NQR_line_MHz": 1.66}, "O20": {"Vzz_1e21_V_per_m2": 11.1, "asymmetry": 0.25, "isotope": "17O", "quadrupole_coupling_size_MHz": 6.87, "highest_NQR_line_MHz": 2.04}, "O21": {"Vzz_1e21_V_per_m2": 9.05, "asymmetry": 0.1, "isotope": "17O", "quadrupole_coupling_size_MHz": 5.6, "highest_NQR_line_MHz": 1.68}, "O22": {"Vzz_1e21_V_per_m2": 9.41, "asymmetry": 0.52, "isotope": "17O", "quadrupole_coupling_size_MHz": 5.83, "highest_NQR_line_MHz": 1.67}, "O23": {"Vzz_1e21_V_per_m2": 9.81, "asymmetry": 0.88, "isotope": "17O", "quadrupole_coupling_size_MHz": 6.07, "highest_NQR_line_MHz": 1.64}, "O24": {"Vzz_1e21_V_per_m2": 11.3, "asymmetry": 0.23, "isotope": "17O", "quadrupole_coupling_size_MHz": 6.99, "highest_NQR_line_MHz": 2.07}}}, "ground_state": {"method": "r²SCAN+U", "program": "dft", "energy_above_hull_meV_per_atom": 39, "magnetic_order": "ferrimagnetic", "kind_of_order_is_decided_in_this_method": false}, "notes_on_the_results": {"notes": ["By Löwdin's projections, Nb's d orbitals hold 2.92 electrons, and dxy + dx²−y² − (dxz + dyz)/2 − dz² is +0.04, with z along the axis of Vzz. These counts move charge from anions to cations, so they compare only between sites with like neighbours, and to about 0.03 electron. A positive imbalance makes Vzz more positive, but uneven p orbitals, which aren't counted, often outweigh it.", "Where the asymmetry is near 1, Vzz's sign and axis say little.", "The remaining notes are on the crystal's structure and ground state.", "The crystal's relaxation began in space group R3 with 36 atoms in the primitive cell, and didn't keep that symmetry.", "The magnetic order is undecided, since the lowest states are too close to rank with confidence.", "The electrons with a U may settle in several states, and this is the lowest that a search found in this cell."]}, "run_times": {"this_property": ["r²SCAN+U single point with electric field gradients (36 atoms, 120 k-points, spin-polarised): 3.0 min on 16 vCPUs (AMD EPYC).", "r²SCAN+U single point (36 atoms, 120 k-points, spin-polarised): 3.8 min on 16 vCPUs (AMD EPYC).", "Together these used 1.8 vCPU-hours."]}}